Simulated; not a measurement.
{"formula": "BaPd", "space_group": "Pnma", "property": "orbital make-up of the electronic states", "method": {"name": "r²SCAN, with Löwdin's projections of the states", "program": "our DFT code", "known_error": "In our tests on 61 crystals, our DFT code and VASP agreed within 0.05 eV on a centre and 1 point on a share nine times in ten, but another choice of orbitals often changes a share by 10 to 60% of itself, and typically moves a centre by 0.1 eV, or by 0.3 for an early metal's d and 0.7 for a metal's p."}, "notes": ["Our DFT code projects the states on free atoms' orbitals, made orthogonal by Löwdin's method, and our own script averages over energy, so counts and shares are approximate.", "A shell's centre is the mean energy of the middle 80% of its filled states, over all its element's atoms, and its marks are the means around their 10% and 90% points. Its count includes its share of the bonds, so a formally empty shell has one too.", "Energies are from the Fermi level, and states are counted down to −12 eV, or −17 for Ba 5p. A shell may have gaps between its marks, so its centre is a mean and needn't be a level. Weight in a distant band can pull a mark far out, and the centre too.", "Densities of states are of both spins, and are converged to about 5%, except beside narrow peaks and in dips. Those at the Fermi level are averaged over about 0.1 eV, so beside a steep edge they take in its tail.", "The rest of the states lies in shells that aren't named, such as most elements' outer s, or in no orbital, as between the atoms. Most metals' empty p shells aren't projected on, so their neighbours' counts and shares take in part of that weight.", "The empty d shell of Ba is projected on for the shares, and not for the counts.", "The d shell of Ba is wide enough to take in part of the neighbours' states, so its weight at the Fermi level can be too high.", "These states are calculated without spin–orbit coupling, which would split Ba 5p."], "caution": "The crystal's structure or ground state is in some doubt; see the notes after the results.", "values": {"filled_shells": {"Ba 5p": {"electrons_per_atom": 6.0, "centre_eV": -13.72, "lower_mark_eV": -14.1, "upper_mark_eV": -13.5}, "Pd 4d": {"electrons_per_atom": 9.7, "centre_eV": -2.34, "lower_mark_eV": -3.1, "upper_mark_eV": -1.5}}, "states_at_the_fermi_level_per_eV_per_atom": 0.16, "mean_states_per_eV_per_atom_in_ranges_from_the_fermi_level": {"−1.5 to 0 eV": 0.63, "−0.3 to 0 eV": 0.27, "0 to 0.3 eV": 0.14, "0 to 1.5 eV": 0.58}, "shares_at_the_fermi_level_percent": {"Ba 5d": 47, "Pd 4d": 18, "the rest": 35}, "states_at_the_fermi_level_per_eV_per_atom_of_its_element": {"Ba 5d": 0.15, "Pd 4d": 0.056}}, "structure": {"cell": {"a": 8.356, "b": 4.68, "c": 6.252}, "sites": [["Ba", "4c", 0.1838, 0.25, 0.1303], ["Pd", "4c", 0.0354, 0.25, 0.6227]], "relaxed_in": "r²SCAN", "starting_structure": "a calculated one from the Alexandria database"}, "ground_state": {"method": "r²SCAN", "program": "our DFT code", "energy_above_hull_meV_per_atom": 23, "magnetic_order": "none"}, "notes_on_the_results": {"notes": ["Within 1.5 eV of the Fermi level the density of states, per eV and atom and averaged over about 0.1 eV, is highest (1.27) at the lower end of that range. Within 1.5 eV of the Fermi level it is lowest (0.11) at +0.05 eV.", "The remaining notes are on the crystal's structure and ground state.", "The crystal lies 23 meV per atom above another structure of this formula, one from the Materials Project in space group P6_3/mmc.", "Another structure of this formula, one from the Materials Project in space group Cmcm, lies 15 meV per atom below the crystal."]}, "run_times": {"this_property": ["Our DFT code, r²SCAN single point with density of states, 2 runs (8 atoms, 240 k-points, 1,232-point k-mesh for the density of states): 45 to 66 s each on 16 vCPUs (Intel Xeon).", "Of these, the runs added for the analysis of the shells (methods run: r²SCAN) used 12 vCPU-minutes.", "Of these, the runs added for the analysis of the Fermi level (methods run: r²SCAN) used 18 vCPU-minutes.", "A calculation may also rest on runs that weren't added for it."]}}